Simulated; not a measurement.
{"formula": "Bi2NiAlO6", "space_group": "R3", "property": "spontaneous polarisation and its reversal", "method": {"name": "r²SCAN+U (U = 2.4 eV on Ni), with a search for a non-polar structure from which the Berry phase could be followed, at 0 K", "program": "The DFT code, with our own scripts for that search", "known_error": "The error of these figures isn't known, since our tests against measurement counted no such run."}, "notes": ["References were sought only in the cell of the crystal's magnetic order. An antipolar order that needs a larger cell wasn't tried, and could lie far lower, even below the crystal.", "The values leave out spin–orbit coupling.", "The remaining notes are on the crystal's structure and ground state.", "In our tests on oxides of divalent Mn or Ni, the gap in r²SCAN with a U was mostly too narrow, by up to 1.8 eV.", "r²SCAN+U can choose the wrong magnetic order, or give one to a crystal that really has none."], "caution": "Some of these results are doubtful; see the notes after them.", "structure": {"cell": {"a": 5.437, "c": 13.772}, "sites": [["Bi", "3a", 0, 0, 0], ["Bi", "3a", 0, 0, 0.5083], ["Al", "3a", 0, 0, 0.2238], ["Ni", "3a", 0, 0, 0.7253], ["O", "9b", 0.0991, 0.3367, 0.2909], ["O", "9b", 0.0914, 0.7271, 0.797]], "relaxed_in": "r²SCAN+U (U = 2.4 eV on Ni)", "starting_structure": "a guess, made by putting other elements into a known structure and scaling its cell"}, "values": {"spontaneous_polarisation_μC_per_cm2": null, "switching_barrier_upper_bound_meV_per_atom": null, "polar_well_depth_upper_bound_meV_per_atom": null, "ideal_switching_field_upper_bound_MV_per_cm": null}, "ground_state": {"method": "r²SCAN+U", "program": "dft", "energy_above_hull_meV_per_atom": 89, "magnetic_order": "antiferromagnetic", "kind_of_order_is_decided_in_this_method": false}, "notes_on_the_results": {"notes": ["No polarisation or barrier is given. The reference is a non-polar structure halfway to the reversed crystal, but it came out with no gap, or one under 0.15 eV, which in a magnet may be a failing of the calculation. Each atom is taken straight to a nearby place of its kind in the reversed copy, so routes on which a group turns far, and most on which layers slide, aren't tried.", "Relaxed with its symmetry held, the reference has space group C2/m, and came out 31.6 meV per atom above the crystal.", "With its own axes and origin, it has a = 9.408 Å, b = 5.385 Å, c = 5.434 Å and beta = 124.47°, with Bi at 4i (0.2486, 0, 0.7245), Ni at 2a (0, 0, 0), Al at 2d (0, 0.5, 0.5), O at 4i (0.2621, 0, 0.1639) and O at 8j (0.0608, 0.2557, 0.3225).", "This reference did relax, but we give no depth for the polar well where a calculation on its route failed or is in doubt.", "With a U this crystal's electrons have several states, which weren't searched again in the reference. That could therefore lie lower, so its energy, the well's depth and the field aren't given as values. Where a reference slides back into the crystal, it is relaxed again from a symmetric filling of the orbitals, which can leave it tens of meV per atom too high.", "The remaining notes are on the crystal's structure and ground state.", "The magnetic order is undecided, since the states that were compared may fill their orbitals differently."]}, "run_times": {"this_property": ["r²SCAN+U relaxation, 3 runs (20 atoms, spin-polarised): from 39 s (96 k-points, 8 steps) to 78 s (450 k-points, 3 steps) on 16 vCPUs (AMD EPYC), summing to 2.8 min."]}}